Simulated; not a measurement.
{"formula": "RuOF3", "space_group": "P2_12_12_1", "property": "lattice thermal conductivity", "of": {"temperature_K": 300}, "method": {"name": "the phonons' Boltzmann equation with three-phonon, four-phonon and isotope scattering but none by spins, and wave-like tunnelling between branches, on forces from r²SCAN", "program": "The DFT code, phono3py 4.13 and FourPhonon 1.3, with our own scripts for the force constants", "known_error": "In our test of r²SCAN near 300 K on 44 crystals that are bonded in three dimensions, it lay typically 13% above single crystals' measured values and 50% above polycrystals', and one in ten was off by a factor of 2. None of those was a metal or a magnet, or held hydrogen."}, "notes": ["The crystal is taken as perfectly ordered, and any mixing of its elements on one kind of site, as in a solid solution, would usually lower the conductivity, and greatly if their masses differ widely.", "The conductivity is a mean over directions, for the perfect lattice as it is at 0 K, whether or not that survives to this temperature.", "The force constants were fitted to the forces in 70 randomly displaced supercells, with Born charges found by perturbation theory with PBEsol+U, on the crystal as relaxed in that, with a U of 3.5 eV on Ru.", "The forces are those of the antiferromagnetic state that was calculated, at 0 K. Heat that the spins carry is left out, and so is their scattering of phonons. That scattering would lower the lattice's part, above all where the spins are disordered. In our test at 300 K, MnF₂, MnO and MnTe, and NiO and Fe₂O₃ with a U, came out at 0.7 to 1.4 times their measured conductivities, but Cr₂O₃ at 3.4 times.", "The strongest bonds set the cubic forces' share, which says little of a loosely held atom.", "The carriers' medians are weighted by the heat that each mode carries, and that of the free path needn't be the product of the other two. These medians follow whichever modes still carry the heat, so more scattering can raise them.", "Branches are counted from the lowest at each wavevector.", "The phonons' mesh has 315 wavevectors, and a listed mode's share of the heat is that of all its equivalent wavevectors together. The modes nearest Γ also stand for the longer waves that the mesh misses, so their shares, and those of the lowest frequencies, depend on the mesh.", "Tunnelling between branches is in the conductivity, and is left out of the shares of the heat and of the medians.", "An element's sites are numbered in the order in which the structure lists them.", "The heat capacity and the diffusivity too are the vibrations' alone.", "Wavevectors q are in the reciprocal axes of the conventional cell.", "The remaining notes are on the crystal's structure and ground state.", "r²SCAN can choose the wrong magnetic order, or give one to a crystal that really has none."], "caution": "The crystal's structure or ground state is in some doubt; see the notes after the results.", "values": {"conductivity_W_per_m_K": 4.1, "conductivity_by_axis_W_per_m_K": {"a": 3.1, "b": 5.8, "c": 3.6}, "isotopically_pure_conductivity_W_per_m_K": 4.2, "conductivity_in_100_nm_grains_W_per_m_K": 3.0, "conductivity_by_axis_within_one_100_nm_grain_W_per_m_K": {"a": 2.3, "b": 4.3, "c": 2.5}, "frequency_below_which_heat_is_carried_in_100_nm_grains_cm-1": {"50%": 68, "90%": 280}, "percent_of_heat_by_the_lowest_three_branches_in_100_nm_grains": 60, "lattice_thermal_diffusivity_mm2_per_s": 1.6, "isochoric_heat_capacity_MJ_per_m3_K": 2.65, "heat_carriers": {"median_free_path_nm": 25, "median_speed_km_per_s": 2.4, "median_lifetime_ps": 9.5, "percent_of_heat_capacity_that_carries_half_the_heat": 1.0}, "frequency_below_which_heat_is_carried_cm-1": {"50%": 56, "90%": 184}, "percent_of_heat_by_frequency_cm-1": {"0 to 50": 41, "50 to 100": 36, "100 to 150": 9, "150 to 200": 5, "200 to 250": 1, "250 to 300": 2, "300 to 350": 2, "over 350": 4}, "percent_of_heat_by_branch": {"1": 26, "2": 24, "3": 20, "4": 6, "5": 3, "6": 2, "7 to 60": 20}, "modes_that_carry_the_most_heat": [{"branch": 2, "at": "q = (0, 1/7, 0)", "equivalent_wavevectors": 2, "frequency_cm-1": 27, "speed_km_per_s": 3.0, "lifetime_ps": 57, "percent_of_heat": 3.1}, {"branch": 1, "at": "q = (0, 0, 1/5)", "equivalent_wavevectors": 2, "frequency_cm-1": 21, "speed_km_per_s": 2.8, "lifetime_ps": 85, "percent_of_heat": 3.0}, {"branch": 3, "at": "q = (0, 1/7, 0)", "equivalent_wavevectors": 2, "frequency_cm-1": 45, "speed_km_per_s": 4.6, "lifetime_ps": 22, "percent_of_heat": 2.8}, {"branch": 3, "at": "q = (1/9, 1/7, 0)", "equivalent_wavevectors": 4, "frequency_cm-1": 52, "speed_km_per_s": 4.3, "lifetime_ps": 14, "percent_of_heat": 2.4}, {"branch": 1, "at": "q = (1/9, 1/7, 1/5)", "equivalent_wavevectors": 8, "frequency_cm-1": 35, "speed_km_per_s": 2.6, "lifetime_ps": 22, "percent_of_heat": 2.4}, {"branch": 3, "at": "q = (0, 1/7, 1/5)", "equivalent_wavevectors": 4, "frequency_cm-1": 56, "speed_km_per_s": 4.2, "lifetime_ps": 14, "percent_of_heat": 2.4}, {"branch": 2, "at": "q = (1/9, 0, 1/5)", "equivalent_wavevectors": 4, "frequency_cm-1": 28, "speed_km_per_s": 2.5, "lifetime_ps": 39, "percent_of_heat": 2.1}, {"branch": 1, "at": "q = (1/9, 0, 0)", "equivalent_wavevectors": 2, "frequency_cm-1": 19, "speed_km_per_s": 2.6, "lifetime_ps": 64, "percent_of_heat": 2.0}], "heat_capacity_weighted_anharmonic_linewidth_percent_of_frequency": 1.4, "cubic_forces_at_classical_thermal_displacements_percent_of_harmonic": 15, "four_phonon_percent_of_heat_carrying_phonons_scattering": 11, "tunnelling_percent_of_conductivity": 5}, "structure": {"cell": {"a": 4.95, "b": 5.409, "c": 8.999}, "sites": [["Ru", "4a", 0.1444, 0.1319, 0.1419], ["O", "4a", 0.0161, 0.4042, 0.2432], ["F", "4a", 0.0351, 0.8699, 0.7439], ["F", "4a", 0.18, 0.6361, 0.4956], ["F", "4a", 0.2221, 0.1111, 0.5179]], "relaxed_in": "r²SCAN", "starting_structure": "a guess, made by putting other elements into another crystal's structure, and relaxing or resizing it with learned potentials"}, "ground_state": {"method": "r²SCAN", "program": "dft", "energy_above_hull_meV_per_atom": 0, "magnetic_order": "antiferromagnetic"}, "notes_on_the_results": {"notes": ["The conductivity would be 14% higher without four-phonon scattering, and 2% lower in the relaxation-time approximation.", "Our own correction for the longest sound waves, which phono3py's mesh samples poorly, gives 15% of the conductivity.", "The grains' walls are taken to scatter every phonon. The conductivity in grains includes 0.21 W/(m K) of tunnelling, which was calculated again with the walls' scattering added to the modes' widths. The values by axis within one grain include tunnelling.", "Tunnelling isn't calculated again for the mean values without four-phonon scattering and with one isotope of each element, but is held at 0.21 W/(m K).", "By the fitted force constants, the lowest optical mode at Γ is 55 cm⁻¹, moving the atoms mostly along b, with 46% of its kinetic energy on Ru, 39% on F (26% on F1 and 11% on F3) and 15% on O; and the lowest mode of the waves that double the cell, at q = (0, 0, 1/2), is 44 cm⁻¹, moving the atoms mostly along b, with 55% of its kinetic energy on Ru, 32% on F (18% on F1) and 13% on O. A mode can be low because its atoms are heavy, so these shares needn't show which atom is held most loosely.", "A separate calculation of its harmonic spectrum, by frozen waves, found no imaginary mode at its own wavevectors.", "The remaining notes are on the crystal's structure and ground state.", "Without a U, the gap in r²SCAN of a compound with moments on an open d shell can be several times too narrow.", "The ground state leaves out spin–orbit coupling, which is strong on Ru, and can change or remove the moments, and with them the order and any gap."]}, "run_times": {"this_property": ["Drawing of randomly displaced supercells: 3 s on 4 vCPUs (AMD EPYC).", "r²SCAN single point, 74 runs (spin-polarised): from 18 s (60 atoms, 8 k-points) to 66 s (100 atoms, 12 k-points) on 16 vCPUs (AMD EPYC), summing to 46 min.", "PBEsol+U single point (20 atoms, 48 k-points, spin-polarised): 20 s on 4 vCPUs (AMD EPYC).", "PBEsol+U single point (20 atoms, 150 k-points, spin-polarised): 20 s on 16 vCPUs (AMD EPYC).", "PBEsol+U relaxation (20 atoms, 48 k-points, spin-polarised, 9 steps): 27 s on 16 vCPUs (AMD EPYC).", "PBEsol+U single point with band energies, 2 runs (20 atoms, 150 k-points, spin-polarised): 25 s (bands at 42 k-points) and 35 s (bands at 95 k-points) on 16 vCPUs (AMD EPYC).", "PBEsol+U DFPT permittivity and Born charges with their ground state (20 atoms, 90 k-points, further k-points of its own for the field's response, spin-polarised): 86 s on 16 vCPUs (AMD EPYC).", "phono3py and FourPhonon, phonon Boltzmann transport with three-phonon scattering and randomly sampled four-phonon processes, after a fit of force constants to given forces (20 atoms, 315 three-phonon q-points): 5.5 min on 16 vCPUs (AMD EPYC).", "Together these used 15 vCPU-hours."]}}